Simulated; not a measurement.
{"material": "amorphous Si₈₈Ti₇Al₅ oxide", "nominal_atomic_percent": {"Al": 1.68, "O": 66.39, "Si": 29.58, "Ti": 2.35}, "how_its_cells_were_made": "The learned potential PET-MAD-S 1.6 cooled 6 melts of about 101 atoms (starting temperature 4400 to 4500 K) at 97 to 99 K/ps, with its pressure corrected to DFT's, to 45% of their starting temperature, and then to 300 K in a few ps. VASP, in r²SCAN+rVV10 without spin, then relaxed each glass's atoms and volume at 0 K. Springs kept the hot anions from pairing. So fast a quench leaves more disorder than a real glass has, and the composition may really crystallise or unmix.", "cell": "Number 5 of 6. One cell's values scatter about the glass's.", "atoms_in_the_cell": {"O": 66, "Si": 30, "Ti": 3}, "structure": {"method": "A learned potential's quench, last relaxed in r²SCAN+rVV10 by our DFT code.", "cubic_cell_side_angstrom": 11.236, "positions_angstrom": {"O": [[2.2, 1.78, 0.29], [2.56, 10.87, 5.58], [0.1, 10.54, 4.66], [9.32, 0.82, 5.3], [8.52, 8.29, 5.17], [2.03, 9.84, 3.07], [5.57, 4.09, 1.05], [8.25, 5.14, 5.42], [7.01, 9.55, 6.78], [1.53, 8.53, 5.41], [10.0, 0.77, 7.86], [9.87, 6.98, 9.78], [0.34, 3.61, 0.97], [4.23, 6.63, 0.47], [7.39, 0.87, 7.1], [4.59, 0.13, 4.18], [4.9, 2.34, 2.88], [4.18, 7.26, 6.87], [0.5, 6.6, 4.01], [4.24, 4.99, 2.8], [7.74, 6.55, 3.32], [10.54, 1.2, 2.94], [4.79, 1.92, 10.9], [0.57, 1.87, 5.01], [9.37, 3.59, 10.27], [0.51, 4.86, 9.44], [1.21, 6.16, 6.57], [2.18, 9.4, 0.28], [4.92, 11.14, 6.85], [11.03, 3.92, 3.55], [3.38, 8.56, 9.01], [2.28, 3.52, 7.51], [10.45, 5.83, 1.85], [6.94, 4.65, 7.56], [5.44, 6.54, 8.93], [9.07, 10.44, 9.73], [6.5, 0.32, 2.5], [9.6, 5.08, 7.73], [4.02, 0.27, 1.49], [9.77, 1.34, 0.43], [8.96, 10.67, 2.05], [7.52, 8.4, 10.01], [6.45, 10.68, 9.07], [6.62, 4.17, 3.64], [2.11, 3.91, 4.93], [2.85, 4.26, 0.75], [8.83, 2.92, 6.72], [2.94, 5.98, 8.84], [5.78, 3.99, 9.75], [9.76, 8.12, 2.95], [7.73, 5.8, 9.73], [7.24, 9.04, 2.84], [4.24, 4.64, 6.16], [7.33, 2.37, 0.1], [1.94, 2.6, 2.74], [3.08, 6.56, 4.69], [0.48, 10.18, 9.04], [0.76, 7.96, 1.76], [9.09, 3.58, 1.67], [8.19, 7.41, 7.68], [9.67, 9.5, 7.33], [3.76, 2.02, 5.86], [7.05, 10.32, 0.35], [5.81, 6.33, 5.02], [0.2, 10.6, 1.28], [3.28, 11.23, 10.03]], "Si": [[10.2, 0.33, 1.62], [7.08, 5.55, 4.39], [3.58, 0.95, 0.06], [1.31, 9.47, 1.64], [4.33, 6.2, 5.66], [3.99, 5.32, 1.19], [3.12, 3.47, 6.13], [10.52, 4.23, 2.05], [1.84, 3.07, 1.18], [4.0, 7.15, 8.48], [8.91, 2.71, 0.29], [1.09, 3.07, 4.04], [3.97, 0.43, 5.64], [10.72, 0.78, 4.5], [8.9, 1.33, 6.78], [1.61, 9.94, 4.66], [4.97, 0.73, 2.74], [6.4, 10.88, 7.45], [8.29, 8.04, 3.59], [7.54, 10.01, 10.09], [8.38, 8.7, 6.72], [5.9, 3.05, 11.02], [8.36, 7.26, 9.3], [7.41, 10.36, 1.92], [5.37, 3.84, 2.71], [10.99, 7.11, 2.67], [8.39, 4.45, 6.87], [10.2, 10.51, 8.52], [1.57, 6.93, 5.18], [6.4, 5.25, 8.96]], "Ti": [[1.61, 5.13, 8.04], [10.0, 5.12, 9.49], [2.23, 9.77, 9.77]]}}, "density": {"method": "The volume that VASP's r²SCAN+rVV10 gave after the learned potential's quench.", "known_error": "It was 4% from the measured density (root mean square) in 45 oxide glasses and dense films.", "g_per_cm3": 2.39}, "thermal_conductivity": {"method": "Calculated by the harmonic theory of Allen and Feldman, in r²SCAN+rVV10 without spin, by our plane-wave PAW DFT code. That relaxed the cell's atoms again at its volume, to 0.003 eV/Å, and found its force constants by perturbation theory, at 500 eV and Γ. They were interpolated to 4×4×4 wavevectors, with the long-ranged forces of the Born charges. A mode's diffusivity sums its couplings to the others by the heat flux, and we gave that sum's delta function a Gaussian's standard deviation of 1.5 meV, which is four spacings of the lower half of the modes. The modes have Bose–Einstein statistics, and the structure is frozen at every temperature. Anharmonicity, the long free paths of sound waves, any electrons' heat and a film's interfaces are left out.", "known_error": "It usually reads low, and it failed its check on films. For about 55 bulk oxide glasses at room temperature, it gave a median 0.8 of the measured value, and 0.65 to 1.1 for eight in ten. About a quarter of those were measured as diffusivities, which we multiplied by our own heat capacities. For 19 oxide and nitride films the median was 0.8 too, but that range was 0.5 to 1.6, and it predicted the changes between one laboratory's films no better than assuming none. In–Zn and In–Ga–Zn oxides read 0.45 to 0.75, and no oxide of Hf or Zr could be checked. Other temperatures are nearly unchecked, and the cold values can be much lower still, as Si₃N₄'s was at 100 K.", "cautions": ["Some of these results are doubtful; see the notes after them."], "at_300_k_w_per_m_k": 0.902, "along_x_y_and_z_at_300_k_w_per_m_k": [0.897, 1.0, 0.807], "by_temperature_w_per_m_k": {"100 K": 0.455, "150 K": 0.63, "200 K": 0.75, "250 K": 0.837, "300 K": 0.902, "400 K": 0.991, "500 K": 1.05, "600 K": 1.08}, "notes_on_the_results": {"cautions": ["In this cell, some interpolated modes away from Γ are imaginary, and are left out."]}}, "dielectric_response": {"method": "Perturbation theory in r²SCAN+rVV10 by our DFT code, on a shifted 2×2×2 mesh, with the ions' part from the harmonic modes at Γ. One soft mode can dominate that part in a cell.", "known_error": "These weren't themselves checked against measurements. In 356 oxide cells both constants were a median 2% above those of a method in VASP, whose static constant erred by about 25% against measured oxides. That one was 1.6 to 1.8 times too high for five of nine films with much La or Zr, and only 0.4 to 0.6 of the four highest measured constants, those of Nb₂O₅, SrTa₂O₆, LaLuO₃ and a bismuth borate.", "electronic_dielectric_constant": 2.36, "static_dielectric_constant": 4.48, "mean_born_charges_e": {"O": -1.68, "Si": 3.31, "Ti": 3.79}}, "run_times": ["r²SCAN+rVV10 relaxation, perturbation theory with a field and Allen–Feldman sums in our DFT code (99 atoms): 436 s on 16 vCPUs (AMD EPYC)."]}